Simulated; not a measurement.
{"material": "amorphous Hf₇₆Zr₁₄Ti₁₀ oxide", "family": "amorphous high-κ oxides", "design": {"base": "Hf", "second": "Ti", "second_percent": 10, "third": "Zr", "third_percent": 14, "fourth": null, "fourth_percent": 0, "nitrogen": 0}, "nominal_atomic_percent": {"Hf": 25.33, "O": 66.67, "Ti": 3.33, "Zr": 4.67}, "method": "One cell of this glass, which learned potentials quenched from the melt and DFT then relaxed. One cell's values scatter about the glass's. Springs kept the hot anions from pairing. So fast a quench leaves more disorder than a real glass has, and the composition may really crystallise or unmix. VASP then calculated the cells in r²SCAN+rVV10 at one k-point, without spin. A cell counts as relaxed if no force is over 0.15 eV/Å. A learned potential proposes how the ions follow a strain or a field, and directions in which it slides are pinned. That can leave one cell's modulus a fifth too high. The moduli are Voigt's averages, an upper bound. Neighbours are counted within 1.32 times the cation's usual distance to its three nearest anions, and their means are over the cations. The mean bond length averages each kind of bond's median. The formation energy is from the elements' crystals and molecules, whose runs had their own cutoff and k-meshes, with no correction. The electrons' responses are plain r²SCAN's. The spectrum is of independent electrons on a finer mesh, with the empty bands raised by HSE06's shift. Tauc's line is fitted where α is 30,000 to 200,000 per cm, and no gap is given where it ends well below the cells' lowest transitions. The index is at 633 nm, from ε∞ in a finite field, with that spectrum's dispersion.", "check_against_measurements": {"summary": "Against measurements on dense films and bulk glasses of oxides and oxynitrides, this method's mean error, and its root-mean-square error in a change, were: density 1% low and 5% (45 cases); Young's modulus 18% low and 21% (29 cases); index 1% high and 3% (34 cases); dielectric constant κ 3% low and 37% (76 cases); Tauc gap 13% low and 23% (31 cases, and 1 with no value). Over amorphous materials of all sorts, they were 1% high and 2% for 50 bond lengths, and 1% high and 13% for 53 coordination numbers. No formation energy or thermal conductivity was compared.", "properties": {"density": {"bar": "met", "least_change_taken_as_resolved": "12%"}, "Young's modulus": {"bar": "missed, with an error in a change of 21% (23% among films), against a bar of 11% and 64% for predicting no change", "least_change_taken_as_resolved": "26%"}, "refractive index": {"bar": "missed, with an error in a change of 4.1% among films, against a bar of 3.5% and 19% for predicting no change", "least_change_taken_as_resolved": "7%"}, "dielectric constant κ": {"bar": "missed, with an error in a change of 37% (45% among films), against a bar of 15% and 90% for predicting no change", "least_change_taken_as_resolved": "57%"}, "Tauc gap": {"bar": "missed, with an error in a change of 23%, against a bar of 9% and 39% for predicting no change", "least_change_taken_as_resolved": "26%"}, "mean bond length": {"bar": "missed, with an error in a change of 2.7% among films, against a bar of 2% and 22% for predicting no change", "least_change_taken_as_resolved": "4%"}, "mean coordination number": {"bar": "missed, with an error in a change of 13% (15% among films), against a bar of 10% and 69% for predicting no change", "least_change_taken_as_resolved": "17%"}}}, "atoms_in_the_cell": {"Hf": 25, "O": 66, "Ti": 3, "Zr": 5}, "density_g_per_cm3": 8.589, "youngs_modulus_gpa": 152.225, "mean_coordination": 6.394, "mean_bond_length_angstrom": 2.099, "formation_energy_ev_per_atom": -3.679, "bulk_modulus_gpa": 156.069, "shear_modulus_gpa": 56.909, "failures": [], "structure_from_the_learned_potential": {"cubic_cell_side_angstrom": 10.598, "positions_angstrom": {"Hf": [[2.721, 3.469, 3.17], [8.167, 6.599, 5.106], [8.416, 1.272, 9.393], [5.105, 8.895, 4.427], [8.188, 3.361, 3.299], [6.174, 0.969, 1.149], [5.613, 5.482, 3.616], [3.532, 6.611, 6.596], [0.655, 7.141, 8.647], [8.617, 10.109, 2.864], [5.609, 8.162, 1.231], [2.255, 9.437, 6.956], [8.847, 8.77, 10.118], [1.909, 0.289, 3.215], [0.553, 4.691, 5.733], [10.193, 5.427, 1.727], [9.034, 4.908, 8.968], [6.579, 5.228, 0.6], [7.542, 10.046, 6.859], [5.575, 3.082, 9.108], [0.597, 2.66, 0.752], [7.698, 3.48, 6.352], [3.291, 5.459, 0.343], [6.849, 7.053, 8.217], [2.595, 6.768, 3.305]], "O": [[0.027, 3.883, 9.795], [9.848, 3.335, 2.063], [6.501, 9.632, 2.504], [9.569, 3.386, 5.209], [4.367, 3.493, 4.515], [3.293, 10.212, 8.631], [4.069, 6.173, 4.706], [2.076, 1.975, 1.981], [7.159, 7.683, 10.336], [10.152, 6.41, 5.388], [0.084, 6.771, 0.129], [8.559, 3.008, 8.158], [7.742, 8.025, 6.615], [6.068, 9.027, 8.227], [6.613, 0.942, 8.132], [4.949, 1.786, 2.474], [4.854, 4.109, 0.064], [7.084, 2.309, 4.795], [9.508, 9.007, 1.444], [3.863, 10.508, 3.902], [6.342, 7.266, 4.501], [8.088, 5.428, 6.964], [1.59, 4.45, 1.367], [9.028, 0.613, 6.112], [10.389, 0.308, 3.407], [0.462, 6.931, 2.795], [4.014, 1.532, 6.187], [5.774, 3.444, 7.033], [6.59, 4.034, 2.294], [8.799, 10.019, 8.525], [8.617, 5.174, 0.399], [1.754, 2.104, 4.477], [2.55, 7.149, 1.161], [6.895, 5.016, 9.158], [7.83, 1.391, 2.457], [8.891, 8.546, 4.226], [1.709, 8.833, 3.18], [10.239, 1.137, 10.321], [2.167, 5.466, 9.286], [0.496, 8.998, 9.724], [1.053, 0.428, 7.642], [0.185, 5.325, 7.745], [3.62, 3.32, 8.333], [0.411, 8.432, 6.942], [2.559, 4.745, 6.557], [4.917, 6.618, 0.052], [7.142, 2.462, 10.482], [4.913, 1.428, 10.016], [1.935, 2.292, 9.761], [7.099, 4.779, 4.796], [1.58, 4.869, 3.984], [3.841, 5.138, 2.418], [5.114, 9.803, 0.197], [8.883, 5.422, 3.241], [0.84, 2.968, 7.03], [3.997, 8.683, 6.081], [1.973, 7.268, 5.218], [4.297, 7.961, 2.795], [6.28, 10.35, 5.241], [2.519, 7.676, 8.028], [9.059, 7.078, 8.784], [5.237, 6.302, 7.434], [1.369, 10.185, 5.26], [1.802, 10.273, 1.038], [7.728, 10.468, 0.154], [6.521, 6.551, 2.107]], "Ti": [[5.093, 10.39, 9.05], [3.969, 3.258, 6.497], [1.638, 3.798, 8.549]], "Zr": [[0.955, 8.38, 1.22], [5.218, 1.466, 4.434], [1.543, 0.294, 9.654], [0.279, 8.312, 4.802], [0.286, 1.315, 5.889]]}}, "structure_relaxed_by_dft": {"cubic_cell_side_angstrom": 10.576, "positions_angstrom": {"Hf": [[2.735, 3.456, 3.148], [8.147, 6.57, 5.12], [8.392, 1.257, 9.372], [5.117, 8.87, 4.411], [8.179, 3.358, 3.284], [6.149, 0.985, 1.135], [5.601, 5.457, 3.616], [3.524, 6.595, 6.582], [0.639, 7.146, 8.606], [8.581, 10.093, 2.876], [5.591, 8.138, 1.234], [2.262, 9.421, 6.923], [8.833, 8.741, 10.12], [1.93, 0.287, 3.205], [0.552, 4.691, 5.699], [10.171, 5.423, 1.722], [9.012, 4.894, 8.94], [6.57, 5.214, 0.606], [7.519, 10.007, 6.86], [5.578, 3.092, 9.073], [0.603, 2.663, 0.733], [7.71, 3.431, 6.326], [3.285, 5.442, 0.34], [6.822, 7.036, 8.226], [2.586, 6.747, 3.303]], "O": [[0.035, 3.899, 9.768], [9.832, 3.329, 2.046], [6.486, 9.591, 2.529], [9.559, 3.372, 5.167], [4.378, 3.489, 4.504], [3.284, 10.177, 8.612], [4.054, 6.141, 4.702], [2.063, 1.976, 1.972], [7.144, 7.663, 10.34], [10.13, 6.403, 5.361], [0.052, 6.778, 0.137], [8.521, 2.992, 8.167], [7.705, 7.988, 6.621], [6.053, 9.001, 8.23], [6.596, 0.927, 8.123], [4.918, 1.793, 2.469], [4.835, 4.106, 0.052], [7.077, 2.292, 4.76], [9.495, 9.009, 1.466], [3.86, 10.482, 3.886], [6.327, 7.232, 4.498], [8.094, 5.381, 6.948], [1.593, 4.45, 1.353], [8.965, 0.694, 6.174], [10.354, 0.304, 3.481], [0.454, 6.932, 2.8], [4.016, 1.511, 6.174], [5.78, 3.407, 7.005], [6.57, 4.021, 2.287], [8.77, 9.976, 8.523], [8.594, 5.151, 0.392], [1.777, 2.114, 4.462], [2.541, 7.134, 1.157], [6.869, 5.002, 9.135], [7.806, 1.389, 2.445], [8.852, 8.546, 4.251], [1.72, 8.818, 3.169], [10.212, 1.144, 10.296], [2.171, 5.462, 9.253], [0.491, 8.985, 9.702], [1.056, 0.432, 7.61], [0.188, 5.319, 7.715], [3.626, 3.321, 8.3], [0.398, 8.427, 6.918], [2.538, 4.727, 6.548], [4.904, 6.617, 0.044], [7.119, 2.46, 10.462], [4.896, 1.435, 9.991], [1.931, 2.293, 9.717], [7.093, 4.745, 4.789], [1.582, 4.861, 3.958], [3.84, 5.128, 2.403], [5.102, 9.796, 0.212], [8.856, 5.414, 3.225], [0.823, 2.962, 6.999], [4.002, 8.654, 6.064], [1.967, 7.253, 5.218], [4.293, 7.923, 2.798], [6.289, 10.32, 5.231], [2.505, 7.664, 8.0], [9.026, 7.057, 8.768], [5.237, 6.259, 7.396], [1.393, 10.173, 5.239], [1.8, 10.269, 1.039], [7.707, 10.446, 0.176], [6.509, 6.536, 2.11]], "Ti": [[5.076, 10.376, 9.041], [3.966, 3.245, 6.473], [1.629, 3.813, 8.5]], "Zr": [[0.958, 8.372, 1.222], [5.221, 1.462, 4.427], [1.539, 0.298, 9.614], [0.273, 8.305, 4.77], [0.269, 1.314, 5.85]]}}, "run_times": ["melt and quench on the learned potential PET-MAD-S 1.6 (with VASP's single points, to correct its pressure), 6 runs (99 to 102 atoms): 6,685 to 9,711 s each on 4 vCPUs (AMD EPYC).", "r²SCAN+rVV10 relaxation in VASP, 6 runs (99 to 102 atoms): 417 to 1,578 s each on 16 vCPUs (AMD EPYC, Intel Xeon).", "r²SCAN response to a field in VASP, 4 runs (99 to 102 atoms): 1,077 to 2,915 s each on 16 vCPUs (AMD EPYC, Intel Xeon).", "r²SCAN+rVV10 force constants in VASP, 4 runs (99 to 102 atoms): 681 to 1,121 s each on 16 vCPUs (AMD EPYC).", "r²SCAN+rVV10 elastic constants in VASP, 6 runs (99 to 102 atoms): 1,044 to 5,037 s each on 16 vCPUs (AMD EPYC, Intel Xeon).", "HSE06 levels in VASP, 4 runs (99 to 102 atoms): 288 to 396 s each on 16 vCPUs (AMD EPYC).", "r²SCAN optical spectrum in VASP, 4 runs (99 to 102 atoms): 724 to 1,139 s each on 16 vCPUs (AMD EPYC)."]}